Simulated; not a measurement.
{"formula": "Cs3Cd2SnCl9", "space_group": "P-3m1", "property": "Bader charges", "method": {"name": "r²SCAN+rVV10, with Bader's analysis of the density", "program": "our DFT code", "known_error": "In our tests on over 100 crystals, our DFT code's and VASP's mean charges of an element differed by 0.01 e in the median, and by about 0.3 e at most, in perchlorates, where our DFT code's match a calculation with all the electrons."}, "notes": ["A Bader charge is not an oxidation state: in a salt it's usually smaller, and in an alloy it also counts how the atoms share the space.", "Our own script averages the atoms' charges, and gives any maximum of the density on a bond between two like atoms of a non-metal or metalloid to those atoms.", "The values leave out spin–orbit coupling.", "The remaining notes are on the crystal's structure and ground state.", "The gap of a halide in r²SCAN+rVV10 is typically 25 to 35% too narrow, by our tests."], "structure": {"cell": {"a": 7.512, "c": 9.222}, "sites": [["Cs", "1a", 0, 0, 0], ["Cs", "2d", "1/3", "2/3", 0.331], ["Cd", "2d", "1/3", "2/3", 0.8415], ["Sn", "1b", 0, 0, 0.5], ["Cl", "3e", 0.5, 0, 0], ["Cl", "6i", 0.1717, 0.8283, 0.6747]], "relaxed_in": "r²SCAN+rVV10", "starting_structure": "a calculated one from the Alexandria database"}, "values": {"mean_charges_e": {"Cs": 0.89, "Cd": 1.22, "Sn": 1.38, "Cl": -0.72}, "mean_basin_volumes_Å3": {"Cs": 38.5, "Cd": 15.5, "Sn": 20.2, "Cl": 31.6}}, "ground_state": {"method": "r²SCAN+rVV10", "program": "our DFT code", "energy_above_hull_meV_per_atom": 6, "magnetic_order": "none"}, "run_times": {"this_property": ["Our DFT code, r²SCAN+rVV10 single point with Bader charges (15 atoms, 100 k-points): 59 s on 4 vCPUs (Intel Xeon)."]}}